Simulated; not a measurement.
{"formula": "CdZn2Te3", "space_group": "Cc", "property": "electronic permittivity and Born charges", "method": {"name": "HSE06 perturbation theory, with the ions held, on the structure from r²SCAN+rVV10", "program": "dft", "known_error": "In our tests of HSE06 on 19 crystals without moments, the electronic permittivity was typically 2% from the measured one, and at worst 35% too low."}, "notes": ["Those differ slightly, which adds to the error of any difference between the runs, and can by itself fail a check.", "The indices and the reflectance, at normal incidence, hold well below the gap and above the vibrations, and the polarisability is by Clausius and Mossotti's relation. A single permittivity is a mean over directions, and the single index and the reflectance follow from the mean electronic permittivity. The principal indices are listed lowest first, and the birefringence is their spread.", "Tensors have x along a and y in the plane of a and b, and a Born tensor is that of the atom at its site's listed position, with a row for each direction of the field. An element's sites are numbered in the structure's order.", "The structure's stability wasn't tested in HSE06.", "The values leave out spin–orbit coupling.", "The remaining notes are on the crystal's structure and ground state.", "The gap in r²SCAN+rVV10 is typically 20 to 30% too narrow, by our tests.", "With spin–orbit coupling a gap in r²SCAN+rVV10 is usually too narrow, so it needn't be nearer the real one than the gap without."], "caution": "Some of these results are doubtful; see the notes after them.", "structure": {"cell": {"a": 7.614, "b": 13.23, "c": 7.596, "beta": 109.18}, "sites": [["Cd", "4a", 0, 0.086, 0], ["Zn", "4a", 0.0006, 0.4169, 0.0019], ["Zn", "4a", 0.0008, 0.2542, 0.5026], ["Te", "4a", 0.1092, 0.4183, 0.3699], ["Te", "4a", 0.133, 0.2598, 0.8716], ["Te", "4a", 0.1357, 0.0927, 0.3904]], "relaxed_in": "r²SCAN+rVV10", "starting_structure": "a calculated one from the Alexandria database"}, "values": {"electronic_permittivity": 7.28, "refractive_index": 2.7, "principal_refractive_indices": [2.69, 2.701, 2.702], "birefringence": 0.012, "reflectance_below_the_gap": 0.211, "electronic_polarisability_Å3_per_formula_unit": 29.2, "electronic_permittivity_tensor": [[7.28, 0, 0.03], [0, 7.3, 0], [0.03, 0, 7.25]], "born_charges_e": [{"site": "Cd", "mean": 2.15, "tensor": [[2.14, 0, 0.05], [0, 2.19, -0.02], [0.03, 0.03, 2.11]]}, {"site": "Zn1", "mean": 2.05, "tensor": [[2.07, 0.03, -0.09], [-0.02, 2.01, -0.01], [-0.08, 0.02, 2.05]]}, {"site": "Zn2", "mean": 2.06, "tensor": [[2.03, 0.03, 0.07], [-0.02, 2.07, -0.02], [0.07, 0.04, 2.07]]}, {"site": "Te1", "mean": -2.08, "tensor": [[-2.01, 0.01, 0.05], [0.01, -2.11, -0.02], [0.07, 0.01, -2.11]]}, {"site": "Te2", "mean": -2.08, "tensor": [[-2.08, 0.08, -0.06], [0.08, -2.03, -0.04], [-0.05, 0.01, -2.11]]}, {"site": "Te3", "mean": -2.1, "tensor": [[-2.15, 0.07, -0.02], [0.06, -2.13, -0.05], [-0.04, -0.02, -2.01]]}]}, "ground_state": {"method": "r²SCAN+rVV10", "program": "dft", "energy_above_hull_meV_per_atom": 5, "magnetic_order": "none"}, "notes_on_the_results": {"notes": ["The field's k-mesh was a little too coarse. So HSE06's response is corrected by two thirds of the change that r²SCAN shows from that mesh to a converged one, since HSE06's electronic permittivity changed by about that share in our tests. Uncorrected, the mean electronic permittivity is 7.17."]}, "run_times": {"this_property": ["HSE06 single point (12 atoms, 18 k-points): 34 s on 16 vCPUs (AMD EPYC).", "HSE06 DFPT permittivity and Born charges with their ground state, 2 runs (12 atoms): 13 min (18 k-points) and 31 min (60 k-points) on 32 vCPUs (AMD EPYC).", "r²SCAN DFPT permittivity and Born charges with their ground state, 2 runs (12 atoms): 99 s (18 k-points) and 4.6 min (60 k-points) on 16 vCPUs (AMD EPYC).", "r²SCAN DFPT permittivity and Born charges with their ground state (12 atoms, 36 k-points, 135-point k-mesh for the density and further k-points of its own for the field's response): 4.3 min on 16 vCPUs (AMD EPYC).", "Together these used 26 vCPU-hours."]}}